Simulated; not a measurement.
{"formula": "MgAg3Ga", "space_group": "P2_1/c", "property": "plasma frequency and Fermi velocity", "method": {"name": "r²SCAN", "program": "The DFT code and BoltzTraP2 26.3.1", "known_error": "In our tests on 28 metals, its plasma frequencies missed the measured ones by 13% in the median and were mostly too high, most of all in the magnets Fe and FeSn, at 1.7 and 2.6 times the measured."}, "notes": ["BoltzTraP2 interpolated the bands from 3348 irreducible k-points. The sums over the Fermi surface are at 300 K, without spin–orbit coupling. The plasma frequency is Drude's, unscreened. All electrons are taken to have one mean free path λ, which isn't calculated. Correlations that make electrons heavier are left out."], "values": {"plasma_frequency_eV": 5.66, "rms_fermi_velocity_1e5_m_per_s": 8.76, "resistivity_times_mean_free_path_1e-16_ohm_m2": 14.4, "lowest_plasma_frequency_eV": 5.1, "highest_plasma_frequency_eV": 5.94, "resistivity_times_mean_free_path_along_best_axis_1e-16_ohm_m2": 13.1, "resistivity_times_mean_free_path_along_worst_axis_1e-16_ohm_m2": 16.8}, "structure": {"cell": {"a": 7.559, "b": 5.094, "c": 9.787, "beta": 113.38}, "sites": [["Mg", "4e", 0.0553, 0.1598, 0.1874], ["Ag", "4e", 0.1505, 0.6641, 0.1075], ["Ag", "4e", 0.2512, 0.1791, 0.9921], ["Ag", "4e", 0.4584, 0.1779, 0.8031], ["Ga", "4e", 0.358, 0.6761, 0.9015]], "relaxed_in": "r²SCAN", "starting_structure": "a calculated one from the Alexandria database"}, "ground_state": {"method": "r²SCAN", "program": "dft", "energy_above_hull_meV_per_atom": 26, "magnetic_order": "none"}, "notes_on_the_results": {"notes": ["The plasma frequency is 5.94 eV along b, 5.90 along [101] and 5.10 at 17° from [10−1], with a root mean square of 5.66. On their own k-mesh, these sums have 0.28 states per eV and atom at the Fermi level.", "The resistivity times λ is 13.1 × 10⁻¹⁶ Ω m² along b, 13.8 at 18° from the normal to the ab plane and 16.8 at 18° from a, with a harmonic mean of 14.4."]}, "run_times": {"this_property": ["r²SCAN single point with band energies, 15 runs (20 atoms, 150 k-points): from 17 s (bands at 72 k-points) to 1.9 min (bands at 320 k-points) on 16 vCPUs, summing to 14 min.", "BoltzTraP2, band interpolation and Boltzmann transport, 4 runs (20 atoms, 8 bands): from 6 s (72 irreducible k-points) to 13 s (1,267 irreducible k-points) on 4 vCPUs (AMD EPYC), summing to 36 s.", "BoltzTraP2, band interpolation and Boltzmann transport (20 atoms, 8 bands, 3,348 irreducible k-points): 30 s on 32 vCPUs (AMD EPYC).", "Together these used 3.9 vCPU-hours."]}}